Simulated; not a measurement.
{"series": "IrCl(CO)2* → Ir(CO)2* + Cl*, on the clean faces of conductors", "what_changes": "the face", "about": "These values are gathered from the members' own records, and the series may have further members that aren't given here. A pair of members is compared in the methods that have both. The methods disagree on it if two put it in opposite orders, each by more than any stated margin, and it's otherwise too close to tell if one is within that margin. Signs are counted likewise. A percentage is null where the mean size is within the margin. Agreement between methods doesn't show that they're right.", "quantities": [{"quantity": "the reaction's energy, in eV", "methods_and_checks": ["Plane-wave PAW DFT. rev-vdW-DF2 made the structures and vibrations, from starts that learned potentials proposed, and r²SCAN+rVV10, optB88-vdW and RPBE are single points on those structures. optB88-vdW is close kin to rev-vdW-DF2, so their agreement shows little, and RPBE has no dispersion, so it binds large fragments too weakly. A star marks what is adsorbed. Each fragment is alone in its cell on a clean face, where a film that grows is crowded and rough. Energies are electronic, with no zero-point energy unless they say so. Against 9 binding energies of H, O and small molecules on Ru, Rh and Ir, derived from measurements, the mean absolute error was 0.33 eV (29% of the mean size) in rev-vdW-DF2, 0.49 (43%) in r²SCAN+rVV10, 0.33 (29%) in optB88-vdW and 0.29 (25%) in RPBE. In rev-vdW-DF2, all of them were too strong. RPBE's error is mostly that of NH₃ and two alkanes, which it binds too weakly or not at all. In rev-vdW-DF2, 7 differences between them of over 0.2 eV (0.61 on average) were 25% off, and 100% had the right sign. So rev-vdW-DF2 missed our pass mark (0.2 eV and 25%, with differences under 50% off and 85% right in sign). Trends between faces are barely tested. No measured case had a halogen, a precursor or a large ligand, or was on Mo or a compound. In all 26 whole reactions that were checked against tabulated enthalpies (of metal halides, carbonyls and RuO₄), all four methods put the way from the gaseous precursor to the film too far uphill, by a mean 1.6 to 1.9 eV a molecule (47% to 57% of the mean size). Their spread doesn't show this error, and how it's shared among the steps is unknown."], "members": [{"member": "Ir(111)", "rev-vdW-DF2": 0.13, "r²SCAN+rVV10": 0.13, "optB88-vdW": 0.15, "RPBE": 0.03}, {"member": "IrAl(110)", "rev-vdW-DF2": -0.34, "r²SCAN+rVV10": -0.3, "optB88-vdW": -0.42, "RPBE": -0.42}, {"member": "IrSi(011)", "rev-vdW-DF2": -0.78, "r²SCAN+rVV10": -0.76, "optB88-vdW": -0.77, "RPBE": -0.64}], "agreement": {"margin": 0.05, "all methods but RPBE": {"on_each_member's_sign": {"agree": 3, "disagree": 0}, "on_each_pair's_order": {"agree": 3, "disagree": 0}}, "all methods": {"on_each_member's_sign": {"agree": 2, "disagree": 0, "too_close_to_tell": 1}, "on_each_pair's_order": {"agree": 3, "disagree": 0}}, "r²SCAN+rVV10 against rev-vdW-DF2": {"on_each_member's_sign": {"agree": 3, "disagree": 0}, "on_each_pair's_order": {"agree": 3, "disagree": 0}, "mean_difference": 0.02, "mean_absolute_difference_as_percent_of_the_mean_size": 4.8, "mean_absolute_difference_in_changes_between_members_as_percent_of_their_mean_size": 4.4}, "optB88-vdW against rev-vdW-DF2": {"on_each_member's_sign": {"agree": 3, "disagree": 0}, "on_each_pair's_order": {"agree": 3, "disagree": 0}, "mean_difference": -0.0167, "mean_absolute_difference_as_percent_of_the_mean_size": 8.8, "mean_absolute_difference_in_changes_between_members_as_percent_of_their_mean_size": 11.0}, "RPBE against rev-vdW-DF2": {"on_each_member's_sign": {"agree": 2, "disagree": 0, "too_close_to_tell": 1}, "on_each_pair's_order": {"agree": 3, "disagree": 0}, "mean_difference": -0.0133, "mean_absolute_difference_as_percent_of_the_mean_size": 25.6, "mean_absolute_difference_in_changes_between_members_as_percent_of_their_mean_size": 26.4}}}, {"quantity": "the barrier, as the rise from the reactants to the highest of them, the top and the products, in eV", "methods_and_checks": ["Plane-wave PAW DFT. rev-vdW-DF2 made the structures and vibrations, from starts that learned potentials proposed, and r²SCAN+rVV10, optB88-vdW and RPBE are single points on those structures. optB88-vdW is close kin to rev-vdW-DF2, so their agreement shows little, and RPBE has no dispersion, so it binds large fragments too weakly. A star marks what is adsorbed. Each fragment is alone in its cell on a clean face, where a film that grows is crowded and rough. Energies are electronic, with no zero-point energy unless they say so. Against 15 barriers of small molecules on Ru, Rh, Ir and NiAl, derived from measurements (three are those of functionals that match molecular beams, one of them RPBE), the mean absolute error was 0.41 eV (46% of the mean size) in rev-vdW-DF2, 0.50 (55%) in r²SCAN+rVV10, 0.35 (39%) in optB88-vdW and 0.16 (18%) in RPBE. On average rev-vdW-DF2 put the 7 from the gas 0.56 eV (77%) too low, the 5 splittings on the surface 0.29 eV (31%) too low and the 3 recombinations 0.28 eV (22%) too high. In rev-vdW-DF2, 29 differences between them of over 0.2 eV (0.87 on average) were 58% off, and 86% had the right sign. So rev-vdW-DF2 missed our pass mark (0.2 eV and 25%, with differences under 50% off and 85% right in sign). RPBE met it. Trends between faces are barely tested. No measured case had a halogen, a precursor or a large ligand, or was on Mo or a silicide. In all 26 whole reactions that were checked against tabulated enthalpies (of metal halides, carbonyls and RuO₄), all four methods put the way from the gaseous precursor to the film too far uphill, by a mean 1.6 to 1.9 eV a molecule (47% to 57% of the mean size). Their spread doesn't show this error, and how it's shared among the steps is unknown."], "members": [{"member": "Ir(111)", "rev-vdW-DF2": 0.33, "r²SCAN+rVV10": 0.38, "optB88-vdW": 0.31, "RPBE": 0.24}, {"member": "IrAl(110)", "rev-vdW-DF2": 0.32, "r²SCAN+rVV10": 0.35, "optB88-vdW": 0.3, "RPBE": 0.45}, {"member": "IrSi(011)", "r²SCAN+rVV10": 0.69, "optB88-vdW": 0.63, "RPBE": 0.73}]}]}